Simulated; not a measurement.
{"film": "amorphous InGaZnO₄", "defect": "one added H", "method": "Plane-wave PAW DFT in VASP 6.6.1, with the potentials In_d, Ga_d_GW, Zn, O and H, at 450 eV, in a periodic amorphous cell of about 72 metal atoms, made self-consistent at the one k-point (¼, ¼, ¼). Each run begins with a rough one in PBEsol, which in a charged cell gives a BRMIX warning, as it starts from neutral atoms. Every run is a single point at a structure that r²SCAN relaxed in our DFT code, in a cell that a learned potential had quenched. A defect's structure is a minimum from a search about one site. It needn't be the lowest there, nor its charge the stable one. The cell has one defect for about 100 O, and a uniform background cancels any charge. Its O are matched to the perfect film's by the least movement, which also names any vacant site, and a distance from the defect is from the nearest of that site and its H. The O K edge is the absorption of X-rays by one O's 1s electron, in the dipole approximation, as the mean of three polarisations. The cell is made self-consistent, without spin, with a whole 1s electron or half of one taken from that O and from the cell, in the meta-GGA r²SCAN or LAK. With that density held, the empty levels are found at four special k-points. A line's energy is its level, plus the cost in total energy of the whole hole in the same functional, plus one constant for each method, which puts crystalline ZnO's highest peak at 537.6 eV, the median of seven published spectra, which span 1.1 eV. Lines are Gaussians, 1 eV wide at half height, and there are no vibrations or excitations of a second electron. Everything is for 528 to 548 eV. The edge is where the cross-section first reaches 0.25 Mb, the mean energy is weighted by it, and a peak is a maximum that stands out by 3% of the highest. An initial-state shift is the depth of r²SCAN's 1s level with no hole, less the mean in the perfect cell. For that, the levels of the half of the atoms that lie furthest from the defect are aligned with the perfect cell's. The O is the hydroxyl's, or at a vacancy the one within 4 Å whose level the vacancy changes most, up or down. It's compared with the O at the same site of the perfect film. A film's spectrum would be the mean over all its O. The initial-state shifts aren't corrected for the charged defect's periodic images or background. In, Ga and Zn count as bonded to O within 2.65, 2.35 and 2.5 Å, and to H within 2.45, 2.2 and 2.25, and H to O within 1.3.", "film's_making": "The film is modelled by 8 cubic, periodic and stoichiometric cells of 168 atoms, with no surface and no hydrogen of their own. A learned potential cooled each from a melt, at 10 K/ps from 1,900 to 700 K, at no pressure. r²SCAN relaxed the cells to zero pressure, though a cube keeps a shear stress of about 1 GPa, and aged them: it put a vacancy (neutral, and +2) or a proton at each O, or a hydride beside each metal atom, relaxed, undid that and relaxed again, and kept any form that was over 0.04 eV lower with no O–O or metal–metal bond. A wider search can still find lower ones. A sputtered or ALD film isn't made so, and its structure may differ.", "known_errors": "At three sites in r²SCAN with a whole hole, a 3×3×3 mesh in place of the four k-points changed the cross-section by 1% on average, and moved the edge and peaks by at most 0.1 eV, though a faint peak can come or go. No larger cell was tried, and no second code has repeated a spectrum.", "lab_check": "Six measured peaks of crystalline β-Ga₂O₃, In₂O₃ and Mg(OH)₂ were compared with our nearest ones. On the scale that we had fixed beforehand, from the highest peaks of ZnO and MgO, r²SCAN's with a whole hole were 1.0 eV off on average, or 30% of the peaks' spacing, which misses our bar of 15%. That matched different peaks of MgO, so after seeing the spectra we set the scale here on ZnO alone. On it the miss is 0.5 eV (15%) with a whole hole in either functional, which is no fresh test. Half a hole does as well on the oxides, but gives no separate first peak in the hydroxide. The heights weren't checked, and we found no measured spectrum of a film like these or of a defect.", "series": "O K edges: added H atoms in amorphous InGaZnO₄", "cell": {"name": "cell 5, site 89", "atoms_with_no_defect": "In24 Ga24 Zn24 O96", "side_Å": 12.84, "film's_density_g/cm³": 5.84}, "charge": "+1", "hydrogen_is": "a hydroxyl", "atoms_within_4_Å_of_the_defect_or_described_below,_by_their_numbers_in_this_cell,_xyz_in_Å": "H 168: 0.00 0.00 0.00; O 89: -0.91 0.16 0.35; O 164: 1.79 0.05 -0.58; Zn 61: 1.84 1.09 1.13; Zn 54: -1.26 2.16 0.10; Zn 57: -1.06 -0.60 2.29; In 19: -2.37 -1.28 -0.29; O 81: 0.91 0.18 2.57; O 99: 0.52 2.63 0.68; O 88: -1.00 -1.15 -2.35; Zn 56: 0.19 0.22 -2.90; O 82: -1.08 -2.99 -0.39; Ga 37: -0.02 -2.67 -1.86; In 16: 2.85 -1.68 -0.17; O 85: 1.19 2.04 -2.49; Zn 64: 0.15 -3.38 1.09; O 154: 1.73 -2.81 -1.48; Zn 66: 2.74 0.66 -2.28; O 78: -0.63 -2.46 2.60; O 160: 2.00 -2.71 1.44; O 94: -3.60 0.67 -0.41; O 115: -3.24 -1.19 1.64; Zn 68: 2.10 -1.26 2.96; In 4: 1.84 3.35 -0.82", "about_this_form": ["The film doesn't go back once this defect is undone, so its changes include a lasting rearrangement."], "O": "atom 89", "is": "a hydroxyl's O", "neighbours_(and_how_many_O_each_metal_has)": "Zn at 2.04 Å (4 O), Zn at 2.09 Å (5 O), In at 2.15 Å (6 O); H at 0.987 Å", "from_the_defect_Å": 0.99, "in_the_perfect_film": "Zn at 1.95 Å (4 O), Zn at 1.99 Å (5 O), Zn at 2.07 Å (4 O), In at 2.08 Å (5 O)", "moved_from_there_Å": 0.77, "initial-state_shift_in_r²SCAN_eV": 0.96, "of_which_the_change_from_the_perfect_film_eV": 1.03, "absorption_in_the_perfect_film": {"cross-section_in_Mb_at_every_0.5_eV_from_528_eV": {"r²SCAN, whole hole": "0.00 0.00 0.00 0.00 0.00 0.01 0.04 0.12 0.30 0.50 0.61 0.73 0.92 1.02 0.92 0.82 0.71 0.60 0.68 0.83 0.90 0.80 0.68 0.66 0.57 0.46 0.45 0.51 0.53 0.50 0.45 0.41 0.36 0.34 0.34 0.31 0.30 0.31 0.32 0.34 0.36", "r²SCAN, half a hole": "0.00 0.00 0.00 0.00 0.01 0.03 0.09 0.20 0.36 0.45 0.52 0.65 0.89 1.04 1.02 0.93 0.75 0.69 0.80 0.97 1.02 0.92 0.92 0.87 0.70 0.59 0.62 0.67 0.69 0.65 0.56 0.47 0.44 0.43 0.40 0.36 0.35 0.36 0.36 0.38 0.40", "LAK, whole hole": "0.00 0.00 0.00 0.00 0.00 0.01 0.05 0.15 0.33 0.51 0.62 0.76 0.93 0.98 0.87 0.77 0.66 0.58 0.67 0.81 0.85 0.75 0.65 0.64 0.55 0.44 0.43 0.48 0.51 0.49 0.46 0.41 0.35 0.33 0.33 0.30 0.29 0.29 0.31 0.33 0.35"}, "peaks_in_eV_(and_Mb)": {"r²SCAN, whole hole": "534.5 (1.02), 538.0 (0.90), 541.9 (0.53)", "r²SCAN, half a hole": "534.6 (1.05), 537.8 (1.02), 541.9 (0.69)", "LAK, whole hole": "534.4 (0.98), 537.9 (0.85), 542.0 (0.51)"}, "edge_eV": {"r²SCAN, whole hole": 531.88, "r²SCAN, half a hole": 531.65, "LAK, whole hole": 531.79}, "mean_energy_eV": {"r²SCAN, whole hole": 538.59, "r²SCAN, half a hole": 538.84, "LAK, whole hole": 538.53}}, "absorption_with_the_defect": {"cross-section_in_Mb_at_every_0.5_eV_from_528_eV": {"r²SCAN, whole hole": "0.00 0.00 0.00 0.00 0.00 0.00 0.00 0.00 0.00 0.02 0.06 0.16 0.34 0.49 0.65 0.91 1.21 1.43 1.41 1.15 0.91 0.94 1.05 0.96 0.77 0.65 0.64 0.61 0.56 0.49 0.45 0.43 0.41 0.41 0.43 0.39 0.34 0.32 0.33 0.35 0.36", "r²SCAN, half a hole": "0.00 0.00 0.00 0.00 0.00 0.00 0.00 0.00 0.01 0.04 0.10 0.19 0.28 0.36 0.51 0.71 0.92 1.10 1.17 0.99 0.79 0.91 1.16 1.28 1.16 1.04 0.98 0.89 0.81 0.72 0.64 0.57 0.56 0.59 0.55 0.47 0.43 0.41 0.42 0.43 0.40", "LAK, whole hole": "0.00 0.00 0.00 0.00 0.00 0.00 0.00 0.00 0.00 0.01 0.05 0.15 0.32 0.48 0.66 0.92 1.23 1.49 1.43 1.14 0.90 0.90 0.99 0.91 0.75 0.62 0.60 0.59 0.55 0.49 0.44 0.42 0.41 0.40 0.41 0.40 0.34 0.32 0.33 0.35 0.35"}, "peaks_in_eV_(and_Mb)": {"r²SCAN, whole hole": "536.7 (1.46), 539.0 (1.05)", "r²SCAN, half a hole": "536.9 (1.17), 539.5 (1.28)", "LAK, whole hole": "536.6 (1.51), 539.0 (0.99)"}, "edge_eV": {"r²SCAN, whole hole": 533.76, "r²SCAN, half a hole": 533.8, "LAK, whole hole": 533.81}, "mean_energy_eV": {"r²SCAN, whole hole": 539.49, "r²SCAN, half a hole": 540.16, "LAK, whole hole": 539.46}}, "change_from_the_perfect_film_eV": {"edge": {"r²SCAN, whole hole": 1.88, "r²SCAN, half a hole": 2.15, "LAK, whole hole": 2.01}, "mean energy": {"r²SCAN, whole hole": 0.9, "r²SCAN, half a hole": 1.33, "LAK, whole hole": 0.93}}, "run_times": ["r²SCAN ground state, with core levels and field gradients, in VASP, 2 runs (168 to 169 atoms): 502 to 1,116 s each on 16 vCPUs (AMD EPYC).", "r²SCAN single point with a core hole, and its absorption at that density, in VASP, 2 runs (168 to 169 atoms): 1,552 to 3,930 s each on 16 vCPUs (Intel Xeon).", "r²SCAN single point with half a core hole, and its absorption at that density, in VASP, 2 runs (168 to 169 atoms): 2,520 to 3,286 s each on 16 vCPUs (AMD EPYC, Intel Xeon).", "LAK single point with a core hole, and its absorption at that density, in VASP, 2 runs (168 to 169 atoms): 2,643 to 4,220 s each on 16 vCPUs (AMD EPYC, Intel Xeon).", "LAK ground state, with core levels and field gradients, in VASP, 2 runs (168 to 169 atoms): 606 to 917 s each on 16 vCPUs (AMD EPYC)."]}